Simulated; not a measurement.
{"formula": "Cs4PoSe", "space_group": "P4/mmm", "property": "spin–orbit splittings at the band edges", "method": {"name": "r²SCAN with spin–orbit coupling", "program": "dft", "known_error": "In our tests on 11 semiconductors with no atom heavier than tellurium, r²SCAN's split-off energies were typically 5% under the measured ones (in Carrier and Wei, arXiv:cond-mat/0403409), while its gaps are usually too narrow, and its spin splittings have had only one test against measurement (Sakano et al., arXiv:1205.3005)."}, "notes": ["The bands, and so the gap, were made self-consistent with spin–orbit coupling, with no atom moved.", "The crystal has an inversion, which with time reversal keeps every level twofold, so no band's spins are split.", "The remaining notes are on the crystal's structure and ground state.", "Nearly all the compounds of Po from which the hull is built are copies of like elements' compounds, so a missing competing phase is likelier than usual.", "Without spin–orbit coupling, the gap in r²SCAN+rVV10 of a compound of Pb, Bi or Po can be far wider than the real one, as it is in PbTe and Bi₂Te₃.", "With spin–orbit coupling a gap in r²SCAN+rVV10 is usually too narrow, so it needn't be nearer the real one than the gap without."], "values": {"r²SCAN_gap_without_the_coupling_eV": 1.95, "r²SCAN_gap_with_the_coupling_eV": 1.53, "valence_top_at": "Γ", "conduction_bottom_at": "Γ", "valence_spin_splitting_meV": 0, "valence_spin_splitting_coefficient_α_eV_Å": 0, "conduction_spin_splitting_meV": 0, "conduction_spin_splitting_coefficient_α_eV_Å": 0}, "structure": {"cell": {"a": 6.107, "c": 8.79}, "sites": [["Cs", "4i", 0, 0.5, 0.2679], ["Po", "1a", 0, 0, 0], ["Se", "1d", 0.5, 0.5, 0.5]], "relaxed_in": "r²SCAN+rVV10", "starting_structure": "a guess, made by putting other elements into another crystal's structure, with its cell estimated from like compounds, by learned potentials and a fit to DFT's volumes"}, "ground_state": {"method": "r²SCAN+rVV10", "program": "dft", "energy_above_hull_meV_per_atom": 32, "magnetic_order": "none"}, "notes_on_the_results": {"notes": ["Without the coupling, neither edge is a threefold level that lies clear of the other bands, so no split-off energy is given."]}, "run_times": {"this_property": ["r²SCAN single point, 2 runs (6 atoms): 8 s (36 k-points) and 12 s (108 k-points) on 4 vCPUs (Intel Xeon).", "r²SCAN single point with band energies, 2 runs (6 atoms, 36 k-points): 12 s (bands at 17 k-points) and 20 s (bands at 42 k-points) on 4 vCPUs (Intel Xeon).", "r²SCAN+SOC single point with band energies (6 atoms, 36 k-points, with a search for the band edges over many further k-points): 80 s on 16 vCPUs (Intel Xeon).", "Together these used 25 vCPU-minutes."]}}